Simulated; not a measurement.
{"formula": "SrS2", "space_group": "I4/mcm", "property": "point defect", "of": {"defect": "Cl on S's site"}, "method": {"name": "r²SCAN supercell at one k-point, searched from several starting structures in PBEsol, corrected for its size, and set against HSE06's band edges", "program": "VASP 6.6.1, with our DFT code for the band edges and the permittivity, and pydefect 0.10.1 for the correction", "known_error": "Twenty donors' levels were 0.15 eV from measured ones on average, but the seven deeper than 0.1 eV were 0.4 off and the worst 1.4, and localised holes were up to 0.8 eV too deep; formation energies were 0.5 eV off for Schottky and Frenkel pairs, nearly all in halides, and a like calculation of neutral oxygen vacancies was 0.8 eV off."}, "notes": ["Charges from +1 to −3 were calculated, in a supercell of 48 atoms whose images lie 11.6 Å apart. There, at one mean-value k-point, away from Γ, VASP relaxed 18 defect structures with PBEsol, and then, with r²SCAN, the best at each charge that the defect held. A relaxation stops, often at its first step in the second functional, once it is predicted to gain under 4 meV more in the first or 8 meV in the second, and that gain is counted. One that runs out of steps may have up to 50 meV left. The size correction (after Kumagai and Oba) uses a static permittivity of 9.2 to 9.5 by axis.", "Cl₂ is taken as no richer than at 1000 K and 1 bar, and all else is at 0 K.", "The remaining notes are on the crystal's structure and ground state.", "The measured crystal that matches it was made under high pressure, and may be only metastable at normal pressure.", "The gap in r²SCAN is typically 20 to 30% too narrow, by our tests."], "caution": "Some of these results are doubtful; see the notes after them.", "structure": {"cell": {"a": 6.128, "c": 7.683}, "sites": [["Sr", "4a", 0, 0, 0.25], ["S", "8h", 0.1218, 0.6218, 0]], "relaxed_in": "r²SCAN", "starting_structure": "a measured one from the Crystallography Open Database"}, "values": {"host_band_gap_eV": 2.35, "stable_charges": [1, 0, -1], "further_charges_may_be_stable": true, "transition_levels": [{"charges": "+1/0", "above_valence_band_eV": null, "below_conduction_band_eV": null}, {"charges": "0/-1", "above_valence_band_eV": 0.94, "below_conduction_band_eV": 1.41, "kind": "hole localised at the defect"}], "formation_energy_with_fermi_level_at_valence_band_top_eV": {"+1": 1.06, "0": 1.42, "-1": 2.36}, "formation_energy_with_fermi_level_in_mid_gap_eV": 1.18, "growth_for_these_energies": {"favours_the_defect": "most", "chemical_potentials_from_elements_at_0_K_eV": {"Cl": -1.82, "S": 0.0}, "in_equilibrium_with": ["the phases into which the crystal would decompose, in its place", "elemental S", "solid SrS from the Materials Project", "solid SrCl₂ from the Materials Project"]}, "unpaired_electrons": {"+1": 0, "0": 1, "-1": 0}, "capture_of_a_carrier": {"charge_before": 0, "captures": "electron", "zero_phonon_line_eV": 1.41, "relaxation_energy_eV": 0.59, "mean_phonon_energy_meV": 28, "huang_rhys_factor": 21.0, "classical_barrier_to_nonradiative_capture_eV": 0.28, "emission_peak_if_radiative_eV": 0.81, "emission_width_at_300_K_eV": 0.43}}, "ground_state": {"method": "r²SCAN", "program": "our DFT code", "energy_above_hull_meV_per_atom": 22, "magnetic_order": "none"}, "notes_on_the_results": {"notes": ["Aligned by the mean electrostatic potential, HSE06's valence-band top lies 0.40 eV below r²SCAN's, and its conduction-band bottom 0.27 eV above r²SCAN's, whose gap is 1.68 eV with the supercell's settings. Unless it is said below, a deep level stays put while those edges move, so its depth changes by that edge's shift.", "The level (+1/0) isn't settled, since if the localised hole comes out too deep, it comes out too near the valence band. The crossing (+1/−1) doesn't depend on that, and lies 0.65 eV above the valence-band top. At the level (0/−1) the hole is localised on a single S (one with 4 Sr neighbours). Its energy is taken from the orbital that it empties, in the distorted cell with that orbital filled, since r²SCAN would spread it out, and moves with the valence-band top from r²SCAN to HSE06.", "At a charge of +1, it has 5 S at 2.99 to 3.48 Å and 4 Sr at 3.06 Å, where S had 5 S at 2.11 to 3.44 Å and 4 Sr at 3.10 Å, and one S atom has moved 0.8 Å away from the defect's site. At a charge of −1, it has 4 Sr at 2.95 Å and 5 S at 3.03 to 3.58 Å, where S had 3 S at 2.11 to 3.44 Å and 4 Sr at 3.10 Å, and lies 0.5 Å off the site. At a charge of −3, it has 4 Sr at 2.84 to 3.03 Å and 5 S at 3.11 to 3.35 Å, where S had 3 S at 2.11 to 3.44 Å and 2 Sr at 3.10 Å, and lies 0.6 Å off the site. At a charge of 0 the defect has the localised hole. 63% of its orbital is on one S, with 18% on one Cl nearby. The S's 4 bonds to Sr, of 2.88 Å, lengthen by 0.10 Å. Farther out, one Cl at 3.03 Å moves most, by 0.22 Å inwards.", "These energies put the crystal 22 meV per atom above its competing phases of other formulas, which is within the functional's error, so it is taken as level with them, which narrows the chemical potentials' range or fixes them.", "At a charge of 0 the defect can capture an electron from the conduction-band bottom, which frees 1.41 eV. The atoms then move, by 2.7 amu^½ Å in mass-weighted distance, and give 0.59 eV to phonons, so the emission peaks at 0.81 eV. Of that relaxation, 0.20 eV is the correction for the cell's size, mostly for the ions' polarisation beyond it. The motion and its forces are only those within the cell. By the forces that set off that motion, the phonons' mean energy is 28 meV, and so the Huang–Rhys factor is 21. That makes the band 0.30 eV wide at half its height in the cold, and 0.43 eV at 300 K. The two states' parabolas cross 0.28 eV up, which is the classical barrier to capture without light. Any error in HSE06's gap passes into these energies. Stiff modes rule the phonons' mean energy, so the Huang–Rhys factor is a lower bound. The electron is taken from its band's edge, though by this method it first traps itself in this crystal, by 0.83 eV, which would lower the zero-phonon line by as much. In our tests in GaN, this method's emission peaks were 0.15 to 0.9 eV too low.", "At a charge of −3, but for the move of the conduction-band bottom to HSE06's, electrons are bound hardly more deeply than in the perfect crystal, if at all, and may lie on the host. So that charge isn't counted. Whether a charge more negative than −1 is stable isn't known, since that turns on an energy that this method can't give.", "These numbers aren't settled, and are only for information. With the Fermi level at the valence-band top, the formation energy came out at 4.45 eV at a charge of −2 and 6.27 eV at −3. Counted from the valence-band top, the runs put the level (+1/0) at 0.35 eV and the level (−1/−3) at 1.96 eV.", "The charge 0 is stable by only 0.29 eV, which is within this method's error, so it may not be stable at all. Only the nearest neighbours are listed, so longer bonds may be left out.", "The remaining notes are on the crystal's structure and ground state.", "Only estimates put some other structures of this formula higher, so one may still be lower. They rest partly on a stored DFT result in ABINIT's r²SCAN, shifted by a fit to the scale of our DFT code's r²SCAN, and partly on a structure that a learned potential relaxed, and DFT didn't."]}, "run_times": {"this_property": ["Our DFT code, r²SCAN single point (6 atoms, 75 k-points): 6 s on 4 vCPUs (Intel Xeon Platinum 8259CL).", "Our DFT code, HSE06 single point with band energies (6 atoms, 75 k-points, bands at 4 k-points): 20 s on 16 vCPUs (Intel Xeon).", "Our DFT code, r²SCAN single point with band energies (6 atoms, 5×5×5 k-mesh, bands at 4 k-points): 7 s on 4 vCPUs (Intel Xeon).", "Our DFT code, r²SCAN DFPT Γ-point phonons, permittivity and Born charges with their ground state (6 atoms, 5×5×5 k-mesh, further k-points of its own for the field's response): 10 s on 16 vCPUs (AMD EPYC).", "pydefect, finite-size charge corrections, 31 runs: 1 to 4 s each on 4 vCPUs (AMD EPYC), summing to 84 s.", "Its runs, timed or not, include those on the perfect crystal, and any on an element, but not those behind its hull of competing phases."]}}